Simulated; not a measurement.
{"formula": "TlSr4Fe2O9", "space_group": "Fmm2", "property": "band gap", "method": {"name": "HSE06, without phonons or spin–orbit coupling", "program": "dft", "known_error": "In our tests HSE06 left no gap in two magnets that are measured to have one of about 1 eV or more."}, "notes": ["The calculation keeps the crystal's symmetry, so it could miss a gap that needs orbitals or charges to order, or atoms to pair.", "The remaining notes are on the crystal's structure and ground state.", "r²SCAN+U can choose the wrong magnetic order, or give one to a crystal that really has none."], "caution": "The crystal's structure or ground state is in some doubt; see the notes after the results.", "structure": {"cell": {"a": 5.352, "b": 30.414, "c": 5.38}, "sites": [["Tl", "4a", 0, 0, 0], ["Sr", "8c", 0, 0.0818, 0.4713], ["Sr", "8c", 0, 0.2052, 0.4703], ["Fe", "8c", 0, 0.1483, 0.9703], ["O", "4a", 0, 0, 0.4333], ["O", "8c", 0, 0.0683, 0.9635], ["O", "8c", 0, 0.2127, 0.9701], ["O", "16e", 0.2497, 0.1428, 0.2204]], "relaxed_in": "r²SCAN+U (U = 2.5 eV on Fe)", "starting_structure": "a calculated one from the Materials Project"}, "values": {"band_gap_eV": 0.0, "sizes_of_the_largest_moments_within_atomic_spheres_μB": {"Fe": 3.66, "O": 0.21}}, "ground_state": {"method": "r²SCAN+U", "program": "dft", "energy_above_hull_meV_per_atom": 1, "band_gap_eV": 0.0, "band_gap_with_spin_orbit_eV": 0.0, "magnetic_order": "antiferromagnetic", "kind_of_order_is_decided_in_this_method": false}, "notes_on_the_results": {"notes": ["The remaining notes are on the crystal's structure and ground state.", "The magnetic order is undecided, since the lowest states are too close to rank with confidence.", "The crystal comes out as a metal with its U, which suits insulators: a U favours moments, and an order of charges or orbitals that would open a gap can be missed."]}, "run_times": {"this_property": ["HSE06 single point with band energies, 2 runs (16 atoms, 81 k-points, bands at 7 k-points, spin-polarised): 67 s to 4.7 min each on 16 vCPUs.", "PBEsol+U single point, 2 runs (16 atoms, 15 k-points, spin-polarised): 8 to 12 s each on 4 vCPUs (Intel Xeon).", "PBEsol+U search for the lowest filling of the orbitals (16 atoms, 15 k-points, spin-polarised, light settings): 12 s on 4 vCPUs (Intel Xeon).", "Together these used 95 vCPU-minutes."]}}